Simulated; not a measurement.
{"material": "amorphous Si₅₃Ba₃₁B₁₆ oxynitride with 38% N", "nominal_atomic_percent": {"B": 6.8, "Ba": 13.18, "N": 21.85, "O": 35.65, "Si": 22.53}, "how_its_cells_were_made": "The learned potential PET-MAD-S 1.6 cooled 6 melts of about 99 atoms (starting temperature 4100 to 4400 K) at 110 to 120 K/ps, with its pressure corrected to DFT's, to 45% of their starting temperature, and then to 300 K in a few ps. VASP, in r²SCAN+rVV10 without spin, then relaxed each glass's atoms and volume at 0 K. Springs kept the hot anions from pairing. So fast a quench leaves more disorder than a real glass has, and the composition may really crystallise or unmix.", "caution": "Some of these results are doubtful; see the notes after them.", "cell": "Number 6 of 6. One cell's values scatter about the glass's.", "atoms_in_the_cell": {"B": 6, "Ba": 14, "N": 22, "O": 36, "Si": 23}, "structure": {"method": "A learned potential's quench, last relaxed in r²SCAN+rVV10 by our DFT code.", "cubic_cell_side_angstrom": 11.519, "positions_angstrom": {"B": [[6.19, 10.94, 4.91], [2.51, 10.35, 5.41], [11.14, 4.57, 2.88], [7.51, 2.08, 1.22], [9.07, 4.05, 9.32], [1.09, 3.61, 4.63]], "Ba": [[6.25, 10.14, 1.47], [0.99, 5.12, 7.89], [5.93, 2.09, 9.78], [5.98, 6.6, 5.05], [9.28, 0.39, 9.64], [9.67, 6.2, 5.27], [2.72, 6.2, 3.02], [3.62, 9.8, 8.67], [7.04, 5.69, 1.21], [3.44, 4.42, 11.19], [11.14, 11.19, 3.83], [10.31, 8.95, 7.34], [1.86, 1.52, 6.93], [11.25, 7.03, 0.92]], "N": [[7.62, 10.78, 4.86], [0.81, 4.3, 3.4], [1.16, 2.93, 9.76], [2.11, 9.45, 6.3], [10.24, 4.52, 10.11], [6.44, 7.91, 11.25], [9.9, 0.48, 1.28], [9.91, 0.97, 5.8], [3.83, 4.79, 8.38], [7.24, 1.61, 6.57], [5.93, 6.63, 8.27], [8.42, 9.85, 11.4], [6.48, 4.02, 7.65], [0.17, 3.24, 5.66], [7.9, 3.18, 1.8], [0.55, 0.47, 11.05], [8.58, 2.79, 8.89], [4.81, 1.93, 4.73], [9.98, 5.06, 2.44], [2.69, 11.41, 4.64], [8.41, 5.35, 8.92], [4.53, 2.15, 7.43]], "O": [[9.06, 7.09, 10.98], [7.79, 4.97, 3.86], [9.07, 3.63, 6.36], [4.51, 6.45, 0.97], [1.9, 8.22, 1.66], [8.59, 10.87, 7.49], [3.94, 7.06, 10.01], [1.01, 1.19, 2.03], [10.81, 6.91, 8.89], [0.98, 5.07, 11.43], [2.46, 3.3, 4.89], [9.07, 9.88, 2.52], [5.49, 11.33, 6.05], [8.03, 8.39, 9.05], [4.36, 4.3, 3.16], [6.93, 1.16, 0.53], [9.57, 2.85, 3.93], [2.83, 1.69, 0.11], [4.6, 4.38, 5.77], [3.7, 1.22, 2.5], [9.71, 8.91, 4.74], [1.02, 6.94, 6.01], [2.68, 10.76, 1.34], [6.14, 4.65, 10.32], [11.18, 10.16, 9.33], [3.15, 7.32, 7.61], [11.01, 9.69, 0.53], [3.51, 7.45, 5.0], [7.81, 7.63, 6.61], [2.61, 0.6, 9.22], [11.12, 2.82, 0.5], [5.8, 9.21, 7.79], [7.2, 8.39, 3.51], [4.09, 8.99, 0.21], [5.32, 10.96, 3.78], [1.74, 9.44, 10.81]], "Si": [[0.34, 10.31, 10.74], [6.89, 8.07, 7.87], [9.53, 10.38, 1.02], [7.87, 3.03, 7.34], [4.1, 0.58, 3.96], [8.75, 3.94, 3.04], [2.52, 0.85, 1.48], [7.94, 8.4, 10.69], [10.1, 2.62, 5.48], [4.84, 7.54, 11.34], [4.77, 3.83, 7.33], [2.56, 9.28, 0.71], [5.54, 1.46, 6.26], [4.08, 3.48, 4.48], [6.72, 5.22, 8.89], [0.13, 3.82, 10.82], [4.24, 6.43, 8.49], [1.77, 1.45, 10.28], [8.4, 0.27, 6.2], [8.36, 9.39, 3.99], [2.42, 7.75, 6.13], [11.28, 1.25, 0.86], [9.67, 6.15, 9.7]]}}, "density": {"method": "The volume that VASP's r²SCAN+rVV10 gave after the learned potential's quench.", "known_error": "It was 4% from the measured density (root mean square) in 45 oxide glasses and dense films.", "g_per_cm3": 3.82}, "thermal_conductivity": {"method": "Calculated by the harmonic theory of Allen and Feldman, in r²SCAN+rVV10 without spin, by our plane-wave PAW DFT code. That relaxed the cell's atoms again at its volume, to 0.003 eV/Å, and found its force constants by perturbation theory, at 500 eV and Γ. They were interpolated to 4×4×4 wavevectors, with the long-ranged forces of the Born charges. A mode's diffusivity sums its couplings to the others by the heat flux, and we gave that sum's delta function a Gaussian's standard deviation of 1.4 meV, which is four spacings of the lower half of the modes. The modes have Bose–Einstein statistics, and the structure is frozen at every temperature. Anharmonicity, the long free paths of sound waves, any electrons' heat and a film's interfaces are left out.", "known_error": "It usually reads low, and it failed its check on films. For about 55 bulk oxide glasses at room temperature, it gave a median 0.8 of the measured value, and 0.65 to 1.1 for eight in ten. About a quarter of those were measured as diffusivities, which we multiplied by our own heat capacities. For 19 oxide and nitride films the median was 0.8 too, but that range was 0.5 to 1.6, and it predicted the changes between one laboratory's films no better than assuming none. In–Zn and In–Ga–Zn oxides read 0.45 to 0.75, and no oxide of Hf or Zr could be checked. Other temperatures are nearly unchecked, and the cold values can be much lower still, as Si₃N₄'s was at 100 K.", "cautions": ["Some of these results are doubtful; see the notes after them."], "at_300_k_w_per_m_k": 0.55, "along_x_y_and_z_at_300_k_w_per_m_k": [0.612, 0.551, 0.487], "by_temperature_w_per_m_k": {"100 K": 0.306, "150 K": 0.399, "200 K": 0.465, "250 K": 0.514, "300 K": 0.55, "400 K": 0.599, "500 K": 0.629, "600 K": 0.649}, "notes_on_the_results": {"cautions": ["In this cell, some interpolated modes away from Γ are imaginary, and are left out."]}}, "dielectric_response": {"method": "Perturbation theory in r²SCAN+rVV10 by our DFT code, on a shifted 2×2×2 mesh, with the ions' part from the harmonic modes at Γ. One soft mode can dominate that part in a cell.", "known_error": "These weren't themselves checked against measurements. In 356 oxide cells both constants were a median 2% above those of a method in VASP, whose static constant erred by about 25% against measured oxides. That one was 1.6 to 1.8 times too high for five of nine films with much La or Zr, and only 0.4 to 0.6 of the four highest measured constants, those of Nb₂O₅, SrTa₂O₆, LaLuO₃ and a bismuth borate.", "electronic_dielectric_constant": 3.14, "static_dielectric_constant": 10.5, "mean_born_charges_e": {"B": 1.75, "Ba": 2.66, "N": -2.23, "O": -1.96, "Si": 3.12}}, "notes_on_the_results": {"caution": ["In this cell, as last relaxed in r²SCAN+rVV10 by our DFT code, boron has only two neighbours within 2 Å at 3 of 6 sites. The learned potential's fast quench often leaves such atoms, which a real glass needn't have. In r²SCAN+rVV10, cells with them typically have a harmonic mode at 1,800 to 2,100 cm⁻¹, which cells without them lack."]}, "run_times": ["r²SCAN+rVV10 relaxation, perturbation theory with a field and Allen–Feldman sums in our DFT code (101 atoms): 495 s on 16 vCPUs (AMD EPYC)."]}